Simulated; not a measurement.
{"formula": "TiCr2", "space_group": "P6_3/mmc", "property": "relaxed structure and ground state", "method": {"name": "SCAN", "program": "VASP 6.6.1", "in_general": "The crystal is relaxed with density functional theory in VASP, a plane-wave PAW code, using SCAN, a meta-GGA functional, with spin. DFT starts from a learned potential's guess (PET-MAD or PET-OMat) where that lies near the starting structure, and from the starting structure too where the guess goes far. A few collinear magnetic orders are tried wherever a moment survives, and the relaxation keeps the starting symmetry unless such an order lowers it. All this is at 0 K, for perfectly ordered crystals, without zero-point energy, spin–orbit coupling, a Hubbard U or long-range dispersion forces. VASP gives the energies, forces and stresses, and our own optimiser moves the atoms and the cell, with the stress corrected for the finite cutoff."}, "structure": {"cell": {"a": 4.84, "c": 7.766}, "sites": [["Ti", "4f", "1/3", "2/3", 0.0603], ["Cr", "2a", 0, 0, 0], ["Cr", "6h", 0.8302, 0.6604, 0.25]], "relaxed_in": "SCAN", "starting_structure": "a measured one from the Crystallography Open Database", "before_relaxation": {"space_group": "P6_3/mmc", "cell": {"a": 4.932, "c": 8.005}, "sites": [["Ti", "4f", "1/3", "2/3", 0.0625], ["Cr", "2a", 0, 0, 0], ["Cr", "6h", 0.833, 0.666, 0.25]]}}, "values": {"volume_Å3_per_atom": 13.13, "density_g_per_cm3": 6.4, "formation_energy_eV_per_atom": 0.086, "band_gap_eV": 0.0, "magnetic_order": "none"}, "measured": ["Measured at an unlisted temperature: a = 4.932 Å and c = 8.005 Å (Dopovidi Akademii Nauk Ukrains'koi RSR, Seriya A: Fiziko-Tekhnichni ta Matematichni Nauki, page 837, 1970; COD 1525361). The relaxed volume is 6.6% smaller. In the measured cell, the relaxed fractional coordinates put every atom within 0.03 Å of its measured place."], "notes_on_the_results": {"notes": ["Relaxed TiCr₂: space group P6_3/mmc, 12 atoms in the primitive cell, 13.13 Å³ per atom, 6.40 g/cm³", "Neighbours: Ti has 12 Cr (3 at 2.77 and 9 at 2.83 Å) and 4 Ti at 2.95 Å. Cr1 has 6 Cr at 2.41 Å and 6 Ti at 2.83 Å [icosahedron]. Cr2 has 6 Cr (2 at 2.37, 2 at 2.41 and 2 at 2.47 Å) and 6 Ti (2 at 2.77 and 4 at 2.83 Å) [icosahedron].", "Formation energy: 0.086 eV per atom, from ω-Ti (space group P6/mmm, ferrimagnetic in SCAN, unlike the real metal; SCAN puts this form 27 meV per atom lower than hcp Ti) and antiferromagnetic bcc Cr (space group Im-3m).", "Magnetism: no moments.", "This is the lowest state found from 30 collinear starts (one more did not converge). On the structure relaxed from parallel spins, rougher runs with fewer k-points give the states these energies in meV per magnetic atom, by the share of pairs that are opposed: no moments, 0; all of Cr2–Cr2 at 2.37 Å, 2/3 at 4.13 Å and none at 4.76 Å (0.2 μB on only half of the Cr), +0.7; all of Cr2–Cr2 at 2.37 Å, all at 4.13 Å and none at 4.76 Å (0.2 μB on only half of the Cr), +0.8. The list leaves out further states, from +0.8 up. The atoms that count as magnetic here are half of the Cr.", "Band gap (SCAN): none, so it is a metal. The density of states at the Fermi level, averaged over about 0.1 eV, is 0.54 per eV per atom."]}, "run_times": {"this_calculation": ["VASP, SCAN single point, 14 runs (12 atoms): from 8.6 min (196 k-points, light settings) to 1.8 h (196 k-points, spin-polarised, light settings) on 4 vCPUs (AMD EPYC), summing to 8.8 h.", "VASP, SCAN single point, 36 runs (spin-polarised): from 17 min (12 atoms, 196 k-points, light settings) to 5.3 h (24 atoms, 96 k-points, light settings) on 16 vCPUs, summing to 63 h.", "The learned potential PET-OMat, finite-difference Hessian to precondition DFT's relaxation, 15 runs: from 8 s to 20 s (both of those: 24 atoms) on 4 vCPUs, summing to 2.7 min.", "VASP, SCAN relaxation, 7 runs (12 atoms): from 6.7 min (144 k-points, 3 steps) to 81 min (144 k-points, spin-polarised, 6 steps) on 16 vCPUs, summing to 5.7 h.", "VASP, SCAN relaxation, 8 runs (spin-polarised): from 54 min (12 atoms, 320 k-points, 5 steps) to 6.8 h (24 atoms, 72 k-points, 12 steps) on 32 vCPUs, summing to 27 h.", "VASP, SCAN single point, with its SCF unconverged, 2 runs (spin-polarised, light settings): 76 min (12 atoms, 196 k-points) and 5.0 h (24 atoms, 96 k-points) on 16 vCPUs.", "VASP, check of an input that wasn't run, unfinished, 2 runs: 2 s each on 16 vCPUs.", "VASP, SCAN single point, unfinished, 2 runs (24 atoms, spin-polarised): 6.0 h (96 k-points, light settings) and 6.0 h (160 k-points) on 16 vCPUs (AMD EPYC).", "VASP, SCAN single point with band energies (12 atoms, 320 k-points, bands at 88 k-points): 7.7 min on 16 vCPUs (Intel Xeon).", "Together these used 2285 vCPU-hours."]}}